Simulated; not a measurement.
{"formula": "Pr5Sn3", "space_group": "I4/mcm", "property": "Mössbauer parameters", "of": {"nucleus": "119Sn"}, "method": {"name": "r²SCAN", "program": "our DFT code", "known_error": "In our tests its isomer shifts missed 27 measured ones by 0.12 mm/s on average, and its splittings were typically a quarter off, and too large for tin(II)."}, "notes": ["The parameters are for atoms at rest. Velocities are for the γ ray of 23.87 keV. The splitting has the sign of eQVzz, for the excited level's tabulated quadrupole moment Q of −132 mb (Stone, IAEA, INDC(NDS)-0833, 2021). A site's number counts its element's sites in the structure's order.", "The hyperfine field rests on the calculated magnetic order, leaves out its orbital and dipolar parts, and isn't given as a value. At Sb in Pd₂MnSb it was 15% too large (Phys. Rev. C 13, OSTI 7362589).", "The isomer shift is against CaSnO₃ or SnO₂, from the density at the nucleus by a straight line that is fitted to the measured shifts of 27 sites. How well it ranks similar crystals hasn't been tested. Any hyperfine field from the 4f moments of Pr is left out.", "Spin–orbit coupling is left out, which can move the gradients at and beside Sn. In our tests it moved some heavy elements' by next to nothing, and Bi's in Bi₂Se₃ by over half.", "The gradients are those of the magnetic state, whose order, uneven filling of the orbitals or slight distortion can give a site a gradient or an asymmetry that the structure's symmetry forbids.", "The remaining notes are on the crystal's structure and ground state.", "Pr is calculated as trivalent, with its 4f electrons held in the core, so their moment and levels are left out. Its PAW file is pslibrary's, regenerated with an added f projector that was set by agreement with VASP.", "The ground state's values with spin–orbit coupling are our DFT code's without it, plus the changes that VASP finds in r²SCAN, since our DFT code can't add it with our PAW files that hold 4f electrons in the core.", "r²SCAN can give a metal moments that are too large, or that the real one lacks, and can choose the wrong order."], "structure": {"cell": {"a": 12.631, "c": 6.399}, "sites": [["Pr", "4b", 0, 0.5, 0.25], ["Pr", "16k", 0.0826, 0.2154, 0], ["Sn", "4a", 0, 0, 0.25], ["Sn", "8h", 0.1602, 0.6602, 0]], "relaxed_in": "r²SCAN", "starting_structure": "a calculated one from the Materials Project"}, "values": {"sites": {"Sn1": {"isomer_shift_mm_per_s": 1.89, "quadrupole_splitting_mm_per_s": -1.72, "Vzz_1e21_V_per_m2": 20.8, "asymmetry": 0, "Vzz_axis": "along c (towards a neighbouring Sn)", "contact_hyperfine_field_T": null}, "Sn2": {"isomer_shift_mm_per_s": 1.82, "quadrupole_splitting_mm_per_s": 0.82, "Vzz_1e21_V_per_m2": -9.0, "asymmetry": 0.79, "Vzz_axis": "at right angles to c", "contact_hyperfine_field_T": null}}, "mean_isomer_shift_mm_per_s": 1.84}, "ground_state": {"method": "r²SCAN", "program": "our DFT code", "energy_above_hull_meV_per_atom": 0, "magnetic_order_without_4f_moments": "ferromagnetic"}, "notes_on_the_results": {"notes": ["At Sn1 the calculation gives a contact hyperfine field of −12.2 T, counted as positive along the crystal's net spin moment.", "At Sn2 the calculation gives a contact hyperfine field of −5.0 T, counted as positive along the crystal's net spin moment.", "By Löwdin's projections, Sn1's valence shell holds 1.37 s and 3.05 p electrons, of which the p orbital along the axis of Vzz holds 0.82 electrons, and the two across it 1.11 each on average; Sn2's valence shell holds 1.41 s and 3.23 p electrons, of which the p orbital along the axis of Vzz holds 1.09 electrons, and the two across it 1.07 each on average. These counts move charge from anions to cations, so they compare only between sites with like neighbours, and to about 0.03 electron. In our tests such counts followed large changes of a gradient, but not always those of about 10%. In a few test crystals an s electron was worth about +3.6 mm/s of shift, and a p electron −0.4."]}, "run_times": {"this_property": ["Our DFT code, r²SCAN single point with electric field gradients, 2 runs (16 atoms, spin-polarised): 53 s (180 k-points) and 97 s (360 k-points) on 16 vCPUs (AMD EPYC).", "Our DFT code, r²SCAN single point (16 atoms, 180 k-points, spin-polarised): 69 s on 16 vCPUs (AMD EPYC).", "Together these used 58 vCPU-minutes."]}}